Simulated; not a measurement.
{"formula": "CsInCl3", "space_group": "I4/m", "property": "relaxed structure and ground state", "method": {"name": "PBE", "program": "VASP 6.6.1", "in_general": "The crystal is relaxed with density functional theory in VASP, a plane-wave PAW code, using PBE, a GGA functional, with spin. DFT starts from a learned potential's guess (PET-MAD or PET-OMat) where that lies near the starting structure, and from the starting structure too where the guess goes far. A few collinear magnetic orders are tried wherever a moment survives, and the relaxation keeps the starting symmetry unless such an order lowers it. All this is at 0 K, for perfectly ordered crystals, without zero-point energy, spin–orbit coupling, a Hubbard U or long-range dispersion forces. VASP gives the energies, forces and stresses, and our own optimiser moves the atoms and the cell, with the stress corrected for the finite cutoff."}, "structure": {"cell": {"a": 17.4, "c": 11.234}, "sites": [["Cs", "4d", 0, 0.5, 0.25], ["Cs", "16i", 0.1085, 0.2116, 0.2205], ["In", "2a", 0, 0, 0], ["In", "2b", 0, 0, 0.5], ["In", "8h", 0.0946, 0.6957, 0], ["In", "8h", 0.2408, 0.4191, 0], ["Cl", "4e", 0, 0, 0.2731], ["Cl", "8h", 0.0515, 0.8367, 0], ["Cl", "8h", 0.0452, 0.3477, 0], ["Cl", "8h", 0.1365, 0.5556, 0], ["Cl", "8h", 0.2351, 0.7404, 0], ["Cl", "8h", 0.3626, 0.5552, 0], ["Cl", "16i", 0.0954, 0.6999, 0.2309]], "relaxed_in": "PBE", "starting_structure": "a calculated one from the Open Quantum Materials Database", "before_relaxation": {"space_group": "I4/m", "cell": {"a": 17.144, "c": 11.125}, "sites": [["Cs", "4d", 0, 0.5, 0.25], ["Cs", "16i", 0.1081, 0.2121, 0.2206], ["In", "2a", 0, 0, 0], ["In", "2b", 0, 0, 0.5], ["In", "8h", 0.0928, 0.6943, 0], ["In", "8h", 0.244, 0.4163, 0], ["Cl", "4e", 0, 0, 0.2711], ["Cl", "8h", 0.0482, 0.8363, 0], ["Cl", "8h", 0.0486, 0.351, 0], ["Cl", "8h", 0.1374, 0.5544, 0], ["Cl", "8h", 0.2351, 0.7421, 0], ["Cl", "8h", 0.3642, 0.5626, 0], ["Cl", "16i", 0.0942, 0.6995, 0.2325]]}}, "values": {"volume_Å3_per_atom": 34.01, "density_g_per_cm3": 3.46, "formation_energy_eV_per_atom": -1.501, "band_gap_eV": 2.02, "least_direct_gap_eV": 2.13, "magnetic_order": "none"}, "notes_on_the_results": {"notes": ["Relaxed CsInCl₃: space group I4/m, 50 atoms in the primitive cell, 34.01 Å³ per atom, 3.46 g/cm³", "Neighbours: Cs1 has 12 Cl (4 at 3.80, 4 at 3.86 and 4 at 3.94 Å) [CsCl₁₂ cuboctahedron]. Cs2 has 11 Cl at 3.52 to 4.21 Å. In1 has 6 Cl (4 at 2.98 and 2 at 3.07 Å) [InCl₆ octahedron]. In2 and In3 have 6 Cl at 2.55 to 2.59 Å [InCl₆ octahedron]. In4 has 5 Cl at 2.99 to 3.22 Å [distorted InCl₅ square pyramid; 2 more Cl at 3.62 to 3.68 Å]. Cl1, Cl2, Cl4 and Cl7 have 2 In (1 at 2.55 to 2.59 and 1 at 2.98 to 3.12 Å) (159 to 180° apart) and 4 Cs at 3.76 to 4.21 Å. Cl3 has 1 In at 2.55 Å and 4 Cs (2 at 3.60 and 2 at 3.94 Å). Cl5 has 2 In at 2.57 and 3.22 Å (168° apart) and 4 Cs (2 at 3.64 and 2 at 4.00 Å). Cl6 has 2 In at 2.58 and 3.18 Å (110° apart) and 2 Cs at 3.52 Å.", "Formation energy: −1.501 eV per atom, from bcc Cs (space group Im-3m), tetragonal In (space group I4/mmm) and Cl₂ molecules.", "Magnetism: no moments survive from a start with parallel spins.", "Band gap (PBE): 2.02 eV, indirect, from the zone-boundary point k = (0.5, 0.5, 0) to the zone-boundary point k = (0.5, 0, 0.5). The least direct gap is 2.13 eV, at the zone-boundary point k = (0.5, 0, 0.5). Here k is in the reciprocal axes of the conventional cell."]}, "run_times": {"this_calculation": ["The learned potential PET-MAD, first guess at the structure, which DFT may not use (50 atoms): 18 s on 4 vCPUs (AMD EPYC).", "VASP, PBE single point (50 atoms, 4 k-points, spin-polarised, light settings): 9.5 min on 32 vCPUs (AMD EPYC).", "The learned potential PET-OMat, finite-difference Hessian to precondition DFT's relaxation, 2 runs (50 atoms): 14 to 15 s each on 4 vCPUs (Intel Xeon).", "VASP, PBE relaxation, 2 runs (50 atoms): 33 min (4 k-points, 4 steps) and 49 min (3×3×3 k-mesh, 3 steps) on 32 vCPUs (AMD EPYC).", "VASP, PBE single point with band energies (50 atoms, 2×2×2 k-mesh, bands at 72 k-points): 2.0 h on 32 vCPUs (AMD EPYC).", "Together these used 113 vCPU-hours."]}}